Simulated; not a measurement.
{"formula": "Hg2PBrCl", "space_group": "C2/m", "property": "refractive index and optical absorption", "method": {"name": "r²SCAN+rVV10 by independent particles, moved to HSE06's gap, without excitons, local fields, phonons or spin–orbit coupling", "program": "dft", "known_error": "In our tests on 54 crystals with direct gaps over 1.2 eV, it missed the refractive index measured below the gap by 3% on average, while Abbe numbers were about a quarter too high, and absorption near the edge was often only half the measured."}, "notes": ["Local fields, which are strong in a molecule or a molecular ion, would lower the index most along its bonds, and can halve the birefringence. If p, d or f levels of Hg form a band edge, spin–orbit coupling mixes them, which can brighten a weak or forbidden transition, though not one that parity forbids.", "The onsets share the error of HSE06's gap. In our tests on 150 semiconductors to which it gave 1 to 4 eV, HSE06 missed the measured gap by 0.3 eV on average, and was up to about 1 eV too narrow in ionic ones.", "Coordinates of k are in the reciprocal axes of the conventional cell.", "The remaining notes are on the crystal's structure and ground state.", "The gap in r²SCAN+rVV10 is typically 20 to 30% too narrow, by our tests."], "caution": "Some of these results are doubtful; see the notes after them.", "values": {"refractive_index_at_long_wavelengths": 2.57, "electronic_permittivity": 6.59, "refractive_index_at_589_nm": 2.78, "refractive_index_at_589_nm_by_polarisation": {"at 45° from a": 2.69, "at 18° from c": 2.82, "along b": 2.82}, "birefringence_at_long_wavelengths": 0.09, "birefringence_at_589_nm": 0.131, "abbe_number": null, "onset_of_direct_absorption_at_1_per_μm_eV": 2.94, "onset_above_band_gap_eV": 0.81, "onset_of_direct_absorption_at_10_per_μm_eV": 3.11, "direct_absorption_at_589_nm_per_μm": 0, "efficiency_of_an_ideal_solar_cell_0.5_μm_thick_by_direct_absorption_percent": 3.7}, "structure": {"cell": {"a": 8.857, "b": 8.064, "c": 7.735, "beta": 117.53}, "sites": [["Hg", "4e", 0.25, 0.25, 0], ["Hg", "4i", 0.2227, 0, 0.4266], ["P", "4i", 0.139, 0, 0.081], ["Br", "4h", 0, 0.2293, 0.5], ["Cl", "4i", 0.391, 0, 0.7826]], "relaxed_in": "r²SCAN+rVV10", "starting_structure": "a calculated one, made by putting other elements into a structure from the Materials Project or the Crystallography Open Database and relaxing it with the learned potential PET-OMat"}, "ground_state": {"method": "r²SCAN+rVV10", "program": "dft", "energy_above_hull_meV_per_atom": 0, "magnetic_order": "none"}, "notes_on_the_results": {"notes": ["Every transition is moved up by 0.65 eV, which makes the least direct gap 2.90 eV, as in HSE06. The band gap in HSE06 is 2.13 eV, and without phonons nothing is absorbed between the two.", "The transition across r²SCAN+rVV10's least direct gap, at a point near k = (0.41, 0, −0.05), is weak: its Kane energy 2|p|²/m is 0.76 eV, as a mean over polarisations. The first transition at that point whose mean Kane energy is 1 eV or more lies 0.36 eV higher.", "The polarisations' onsets lie close together: their spread, from where one reaches 1 per μm to where all do, is 0.08 eV.", "Up to 10 eV, the mean ε₂, smoothed by 0.1 eV, has peaks of 10 at 4.3 eV and 10 at 5.0 eV.", "The mean index rises by 0.2069 from 656 to 486 nm, for an Abbe number of 8.6, which doesn't count, since with phonons the crystal would absorb some of that light across its indirect gap.", "Sunlight (AM1.5G) offers 11.9 mA/cm² above the band gap of 2.13 eV, of which a film 500 nm thick on a mirror, with no reflection at its front, absorbs 2.2 by direct transitions. With only the radiative loss of a perfect absorber with that gap, a film's efficiency would be 3.7%. With so indirect a gap a real film also absorbs with a phonon's help, as silicon does, and could be far more efficient.", "Spin–orbit coupling, which is left out, narrows the least direct gap by 0.08 eV, and may move the onsets by as much."]}, "run_times": {"this_property": ["HSE06 single point with band energies (10 atoms, 45 k-points, bands at 8 k-points): 30 s on 16 vCPUs (Intel Xeon).", "r²SCAN+rVV10 single point with independent-particle optics (10 atoms, 75 k-points, 105 bands, k·p interpolation between the k-points): 64 s on 4 vCPUs (Intel Xeon).", "r²SCAN+rVV10 single point with independent-particle optics (10 atoms, 75 k-points, 1 k-point for the optics, 18 empty bands): 30 s on 4 vCPUs (Intel Xeon).", "Together these used 14 vCPU-minutes."]}}